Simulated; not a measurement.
{"formula": "FeF2", "space_group": "P4_2/mnm", "property": "infrared spectrum", "method": {"name": "r²SCAN+U (U = 2.5 eV on Fe), from the harmonic vibrations at Γ and the Born charges, with those charges from Berry phases, and with the electronic permittivity in HSE06", "program": "dft", "known_error": "In our tests of r²SCAN on 200 measured infrared and Raman lines of 41 crystals, half of the frequencies were within 1.6% and nine in ten within 7%, soft ones worst, but no intensity was compared with a measurement; none of those tests was on a magnet."}, "notes": ["In our tests HSE06's electronic permittivity was 5% below the measured one in MnO, and 7 to 25% below PBEsol+U's in four oxides.", "By symmetry, the optical modes are A1g + B1g + B2g + Eg, seen in Raman spectra alone; A2u + 3Eu, seen in infrared spectra alone; and A2g + 2B1u, seen in neither.", "The lines are at their harmonic, transverse frequencies. Stability away from Γ wasn't calculated. Intensities are areas, averaged over directions and for a mole of the formula as it's written. A relative one has the largest as 100, and is null where symmetry forbids the line. Brackets give the direction of the field that is absorbed. Only the main shares of the kinetic energy are given. A line with no motion named may still stretch bonds.", "The remaining notes are on the crystal's structure and ground state.", "In our tests on five chlorides and bromides, the gap in r²SCAN with a U was up to 1.5 eV too narrow. We have tested no fluoride, whose gap may be several eV too narrow.", "r²SCAN+U can choose the wrong magnetic order, or give one to a crystal that really has none."], "caution": "The crystal's structure or ground state is in some doubt; see the notes after the results.", "structure": {"cell": {"a": 4.705, "c": 3.322}, "sites": [["Fe", "2a", 0, 0, 0], ["F", "4f", 0.3006, 0.3006, 0]], "relaxed_in": "r²SCAN+U (U = 2.5 eV on Fe)", "starting_structure": "a measured one from the Crystallography Open Database"}, "values": {"infrared_active_lines": 4, "strongest_line_cm-1": 415, "its_intensity_km_per_mol": 356, "total_intensity_km_per_mol": 724, "highest_polar_longitudinal_frequency_cm-1": 540, "lines": [{"frequency_cm-1": 65, "symmetry": "B1g", "relative_intensity": null, "raman_active": true, "kinetic_energy": "F 100%"}, {"frequency_cm-1": 136, "symmetry": "B1u", "relative_intensity": null, "raman_active": false, "kinetic_energy": "Fe 80%, F 20%"}, {"frequency_cm-1": 167, "symmetry": "Eu (⊥ c)", "relative_intensity": 37, "raman_active": false, "kinetic_energy": "F 75%, Fe 25%"}, {"frequency_cm-1": 214, "symmetry": "A2g", "relative_intensity": null, "raman_active": false, "kinetic_energy": "F 100%"}, {"frequency_cm-1": 260, "symmetry": "Eg", "relative_intensity": null, "raman_active": true, "kinetic_energy": "F 100%"}, {"frequency_cm-1": 266, "symmetry": "Eu (⊥ c)", "relative_intensity": 0, "raman_active": false, "kinetic_energy": "Fe 93%"}, {"frequency_cm-1": 307, "symmetry": "A2u (∥ c)", "relative_intensity": 66, "raman_active": false, "kinetic_energy": "F 60%, Fe 40%", "motion": "stretches Fe–F"}, {"frequency_cm-1": 355, "symmetry": "B1u", "relative_intensity": null, "raman_active": false, "kinetic_energy": "F 80%, Fe 20%", "motion": "stretches Fe–F"}, {"frequency_cm-1": 355, "symmetry": "A1g", "relative_intensity": null, "raman_active": true, "kinetic_energy": "F 100%", "motion": "stretches Fe–F"}, {"frequency_cm-1": 415, "symmetry": "Eu (⊥ c)", "relative_intensity": 100, "raman_active": false, "kinetic_energy": "F 78%, Fe 22%", "motion": "stretches Fe–F"}, {"frequency_cm-1": 503, "symmetry": "B2g", "relative_intensity": null, "raman_active": true, "kinetic_energy": "F 100%", "motion": "stretches Fe–F"}]}, "measured": ["The measured highest Raman-active phonon that isn't an LO mode is 496 cm⁻¹, at room temperature, by Raman scattering, on a single crystal (Porto et al., Physical Review, 1967).", "A measured frequency includes anharmonicity, which a harmonic one leaves out, and a mode that the measurement doesn't see can lie higher."], "ground_state": {"method": "r²SCAN+U", "program": "dft", "energy_above_hull_meV_per_atom": 0, "magnetic_order": "antiferromagnetic"}, "notes_on_the_results": {"notes": ["The Born charges, as means over directions and each element's atoms, are 2.29 for Fe and −1.15 for F.", "The remaining notes are on the crystal's structure and ground state.", "Only estimates put some other structures of this formula higher, so one may still be lower. They rest partly on a stored DFT result in the DFT code's r²SCAN+U+rVV10, shifted by a fit to the scale of the DFT code's r²SCAN+U, and partly on a structure that a learned potential relaxed, and DFT didn't."]}, "run_times": {"this_property": ["r²SCAN+U finite-difference Γ-point phonons with their ground state (6 atoms, 175 k-points, spin-polarised): 54 s on 16 vCPUs (Intel Xeon).", "r²SCAN+U single point with Berry-phase polarisation, 6 runs (6 atoms, 175 k-points, spin-polarised): 15 to 59 s each on 4 vCPUs (AMD EPYC), summing to 2.6 min.", "HSE06 single point (6 atoms, 45 k-points, spin-polarised): 19 s on 16 vCPUs (AMD EPYC).", "HSE06 DFPT permittivity and Born charges with their ground state (6 atoms, 45 k-points, 96-point k-mesh for the field's response in a reduced basis, 36-point k-mesh for the exact exchange in that response, spin-polarised): 8.1 min on 16 vCPUs (Intel Xeon).", "Together these used 2.7 vCPU-hours."]}}